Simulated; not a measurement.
{"formula": "Sb2TeSe5", "space_group": "Cmcm", "property": "relaxed structure and formation energy", "method": {"name": "r²SCAN+rVV10", "program": "dft", "known_error": "On compounds with a large volume per atom in our tests, it missed measured formation enthalpies by 0.06 eV per atom and volumes by 1.7% on average. Its competing phases and elements may have used any of our builds. Put on one zero, their energies agreed within 0.13 meV per atom in nine of ten, but about one magnetic run in fifty ended in another state."}, "notes": ["The values with spin–orbit coupling rest on a further run, with no atom moved. All the others leave it out.", "The hull is built from a list of measured and predicted phases of these elements, in the same method. Most of those were relaxed by a learned potential and then loosely by DFT, which in a few left the potential's cell as it was.", "The states at the Fermi level are averaged over about 0.1 eV.", "A label such as Se1 counts that element's sites, in the structure's order.", "The formation energy is relative to rhombohedral Sb, trigonal Te and trigonal Se.", "Our list of phases has no other structure of this formula, so none was compared."], "values": {"formation_energy_eV_per_atom": -0.061, "energy_above_hull_meV_per_atom": 125, "cohesive_energy_eV_per_atom": 2.76, "band_gap_eV": 0.0, "states_at_fermi_level_per_eV_per_atom": 0.16, "unenhanced_sommerfeld_coefficient_mJ_per_K2_per_mol_of_atoms": 0.38, "density_g_per_cm3": 5.01, "volume_Å3_per_atom": 31.71, "magnetic_order": "none", "formation_energy_with_spin_orbit_eV_per_atom": -0.053, "band_gap_with_spin_orbit_eV": 0.0, "states_at_fermi_level_with_spin_orbit_per_eV_per_atom": 0.17, "dimensions_of_bonding": 3, "is_polar": false, "nearest_neighbours_Å": {"Te–Se": 2.54, "Sb–Se": 2.64}, "neighbours": {"Sb": "6 Se at 2.64 to 3.12 Å [SbSe₆ octahedron, uneven bonds, angles 68 to 106°]", "Te": "4 Se (2 at 2.54 and 2 at 2.88 Å, the nearest two 91° apart)", "Se1": "2 Te at 2.88 Å and 2 Sb at 2.96 Å", "Se2": "1 Te at 2.54 Å and 2 Sb at 2.78 and 3.12 Å", "Se3": "3 Sb (1 at 2.64 and 2 at 2.84 Å)"}, "shortest_distances_of_other_pairs_Å": {"Sb–Sb": 3.82}, "lowest_mixture_of_other_formulas": [{"formula": "SbSe2", "space_group": "C2/m", "share_of_atoms": 0.75, "formation_energy_eV_per_atom": -0.242, "structure_is_by_analogy": true}, {"formula": "Te2Se", "space_group": "C2", "share_of_atoms": 0.125, "formation_energy_eV_per_atom": -0.019, "structure_is_from": "our own calculations"}, {"formula": "TeSe2", "space_group": "C2", "share_of_atoms": 0.125, "formation_energy_eV_per_atom": -0.014, "structure_is_from": "the Materials Project"}], "energy_above_that_mixture_meV_per_atom": 125}, "structure": {"cell": {"a": 5.685, "b": 13.475, "c": 13.246}, "sites": [["Sb", "8f", 0, 0.1732, 0.0562], ["Te", "4c", 0, 0.8169, 0.25], ["Se", "4c", 0, 0.2824, 0.25], ["Se", "8f", 0, 0.0515, 0.6132], ["Se", "8f", 0, 0.3344, 0.5568]], "relaxed_in": "r²SCAN+rVV10", "before_relaxation": {"source": "a calculated one from the Alexandria database", "space_group": "Cmcm", "cell": {"a": 5.752, "b": 14.22, "c": 13.248}, "sites": [["Sb", "8f", 0, 0.1723, 0.0582], ["Te", "4c", 0, 0.8261, 0.25], ["Se", "4c", 0, 0.2813, 0.25], ["Se", "8f", 0, 0.0503, 0.6092], ["Se", "8f", 0, 0.323, 0.5596]]}}, "notes_on_the_results": {"notes": ["DFT reaches this structure both by itself and after a learned potential has taken the relaxation's first steps. No distortion of lower symmetry was looked for, except any that an order of spins or orbitals brings, so the crystal may be unstable against one.", "Through its 6 Se, Sb shares edges with 3 Sb, and corners with 3 Sb (Sb–Se–Sb 120 to 176°) and 4 Te. Through its 4 Se, Te shares corners with 8 Sb and 2 Te (Te–Se–Te 161°).", "No moments survive from a start with parallel spins.", "It has no gap, as the valence and conduction bands overlap, by at least 0.24 eV.", "With spin–orbit coupling it has no gap, as the valence and conduction bands overlap by at least 0.21 eV. Without it there is none, as they overlap by at least 0.24 eV. The two overlaps come from different k-points, so a change in them needn't all be the coupling's."]}, "run_times": {"relaxation_and_ground_state": ["The learned potential PET-MAD, first guess at the structure, which DFT may not use (16 atoms): 12 s on 4 vCPUs (Intel Xeon).", "r²SCAN+rVV10 single point, 4 runs (16 atoms): from 22 s (16 k-points, spin-polarised) to 45 s (80 k-points, light settings) on 4 vCPUs (Intel Xeon), summing to 2.2 min.", "r²SCAN+rVV10 relaxation, 6 runs (16 atoms): from 21 s (80 k-points, 2 steps) to 5.1 min (80 k-points, 14 steps) on 4 vCPUs, summing to 10 min.", "r²SCAN+rVV10 relaxation (16 atoms, 180 k-points, 7 steps): 24 s on 16 vCPUs (AMD EPYC).", "r²SCAN+rVV10 single point with band energies (16 atoms, 120 k-points, bands at 99 k-points): 3 s on one H100 GPU.", "r²SCAN+rVV10 single point with band energies (16 atoms, 120 k-points, bands at 19 k-points): 24 s on 16 vCPUs (Intel Xeon).", "r²SCAN+rVV10 single point with band energies (16 atoms, 120 k-points, bands at 19 k-points): 38 s on 4 vCPUs (Intel Xeon Platinum 8488C).", "r²SCAN+rVV10 single point with density of states (16 atoms, 75 k-points, 600-point k-mesh for the density of states): 23 s on 16 vCPUs (AMD EPYC).", "r²SCAN+rVV10+SOC single point with density of states (16 atoms, 75 k-points, 600-point k-mesh for the density of states): 14 min on 16 vCPUs (AMD EPYC).", "r²SCAN+rVV10+SOC single point with band energies (16 atoms, 75 k-points, bands at 14 k-points): 31 s on 16 vCPUs (AMD EPYC).", "Together these used 5.0 vCPU-hours and 3 s of an H100."]}}